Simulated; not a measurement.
{"formula": "ScOCl", "space_group": "Pmmn", "property": "point defect", "of": {"defect": "interstitial Sc"}, "method": {"name": "HSE06 supercell at one k-point, with the atoms held where r²SCAN+rVV10 left them after a search in PBEsol, and corrected for its size", "program": "VASP 6.6.1, with our DFT code for the band gap and the permittivities, and pydefect 0.10.1 for the correction"}, "notes": ["Charges from +3 to −1 were calculated, in a supercell of 48 atoms whose images lie 10.5 Å apart. There, at one mean-value k-point, away from Γ, VASP relaxed 16 defect structures with PBEsol, and then, with r²SCAN+rVV10, the best at each charge that the defect held. A relaxation stops, often at its first step in the second functional, once it is predicted to gain under 4 meV more in the first or 8 meV in the second, and that gain is counted. One that runs out of steps may have up to 50 meV left. The size correction (after Kumagai and Oba) uses a static permittivity of 4.5 to 12.5 by axis.", "VASP then ran HSE06 on five of the defect's structures and on the perfect cell, with the atoms held. Those are the states that were stable in r²SCAN or might become so, with any other spin that lay lowest in PBEsol but that neither of the two could hold, and the hybrid hasn't tested any other charge. The valence-band top is the perfect cell's highest level, moved by r²SCAN's step from its k-point to the true top, and the gap of 6.0 eV is HSE06's by our DFT code.", "Where Sc has a partly filled d or f shell, its levels are less sure, since its structures and spins come from semilocal functionals, and a hybrid too can misplace such a shell.", "Each charge's spin was chosen at a k-point that splits degenerate levels, and in PBEsol unless another came close there, so a higher one may be the true one. Only its likeliest places were calculated, so a lower one may have been missed. Only the nearest neighbours are listed, so longer bonds may be left out.", "The remaining notes are on the crystal's structure and ground state.", "The gap in r²SCAN+rVV10 is typically 20 to 30% too narrow, by our tests."], "caution": "Some of these results are doubtful; see the notes after them.", "values": {"host_band_gap_eV": 6.0, "stable_charges": [3, 2, 1, 0], "further_charges_may_be_stable": true, "transition_levels": [{"charges": "+3/+2", "above_valence_band_eV": 3.12, "below_conduction_band_eV": 2.88}, {"charges": "+2/+1", "above_valence_band_eV": 4.56, "below_conduction_band_eV": 1.44}, {"charges": "+1/0", "above_valence_band_eV": 5.39, "below_conduction_band_eV": 0.61}]}, "structure": {"origin_choice": 2, "cell": {"a": 3.46, "b": 3.941, "c": 8.097}, "sites": [["Sc", "2a", 0.25, 0.25, 0.1162], ["O", "2b", 0.25, 0.75, 0.0384], ["Cl", "2b", 0.25, 0.75, 0.6606]], "relaxed_in": "r²SCAN+rVV10", "starting_structure": "a calculated one from the Materials Cloud three-dimensional crystals database, as copied in the data set Massive Atomic Diversity"}, "ground_state": {"method": "r²SCAN+rVV10", "program": "our DFT code", "energy_above_hull_meV_per_atom": 18, "magnetic_order": "none"}, "notes_on_the_results": {"notes": ["The study in r²SCAN has these doubts. At a charge of −1, but for the move of the conduction-band bottom to HSE06's, electrons are bound hardly more deeply than in the perfect crystal, if at all, and may lie on the host. So that charge isn't counted. Whether a charge more negative than 0 is stable isn't known, since that turns on an energy that this method can't give. The hybrid ran only on its structures, so a level beside a charge of −1 isn't settled here either.", "As the Fermi level rises through the gap, the defect's charge goes from +3 to +2, then +1, then 0. (+3/+2) lies 3.12 eV above the valence-band top and 2.88 eV below the conduction-band bottom. (+2/+1) lies 4.56 eV above the valence-band top and 1.44 eV below the conduction-band bottom. (+1/0) lies 5.39 eV above the valence-band top and 0.61 eV below the conduction-band bottom. No negative state was found to be stable in the gap (though the crossing (0/−1) lies only 0.19 eV inside the conduction band).", "Counting from the valence-band top, the study from r²SCAN+rVV10's energies, in the same gap, has (+3/+2) at 3.10 eV; (+2/+1) at 4.28 eV; (+1/0) at 5.11 eV; (0/−1) at 5.61 eV. Not all of that study's levels are settled.", "At a charge of +3, it has 1 O at 2.10 Å and 5 Cl at 2.47 to 2.54 Å. At a charge of +2, with one unpaired electron and 76% of the atoms' spin on one Sc, it has 1 O at 2.27 Å and 5 Cl at 2.53 to 2.59 Å. At a charge of +1, with two unpaired electrons and 56% of the atoms' spin on one Sc, it has 1 O at 2.28 Å and 5 Cl at 2.55 to 2.62 Å. At a charge of 0, with three unpaired electrons and 39% of the atoms' spin on one Sc, it has 1 O at 2.17 Å and 5 Cl at 2.58 to 2.66 Å.", "In r²SCAN another spin lay about as low at a charge of 0. The hybrid may not have been run with that spin, so such a charge may be more stable than it seems here.", "HSE06 often makes so wide a gap too narrow, by a few tenths of an eV or, in the widest, by over 2 eV, so levels may lie further from one edge or both than is given, and one just inside the true gap may be missed.", "The remaining notes are on the crystal's structure and ground state.", "The crystal lies 18 meV per atom above another structure of this formula, one built by analogy with a form of YOCl, in space group R-3m."], "on_the_method": {"known_error": "This sort of defect wasn't checked systematically, but donors' levels deeper than 0.1 eV were 0.3 eV from measured ones on average, and anion vacancies' 0.5 eV."}}, "run_times": {"this_property": ["Our DFT code, r²SCAN single point, 2 runs (6 atoms): 5 s (80 k-points) and 8 s (336 k-points) on 4 vCPUs (AMD EPYC).", "Our DFT code, r²SCAN single point with band energies, 2 runs (6 atoms, 80 k-points): 5 s (bands at 4 k-points) and 9 s (bands at 127 k-points) on 4 vCPUs (AMD EPYC).", "Our DFT code, HSE06 single point with band energies (6 atoms, 64 k-points, bands at 3 k-points): 24 s on 16 vCPUs (Intel Xeon).", "Our DFT code, r²SCAN single point with band energies (6 atoms, 216 k-points, bands at 4 k-points): 6 s on 4 vCPUs (Intel Xeon).", "Our DFT code, r²SCAN DFPT Γ-point phonons, permittivity and Born charges with their ground state (6 atoms, 80 k-points, further k-points of its own for the field's response): 29 s on 4 vCPUs (Intel Xeon).", "pydefect, finite-size charge corrections, 23 runs: 2 to 3 s each on 4 vCPUs, summing to 47 s.", "Its runs, timed or not, include those on the perfect crystal, and the semilocal search for the defect's structures."]}}